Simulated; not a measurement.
{"formula": "MnMoSe4", "space_group": "P-6m2", "property": "magnetic ordering temperature, exchange couplings and magnons", "method": {"name": "r²SCAN linear response, with a classical Monte Carlo", "program": "The DFT code and UppASD 6.0.2", "known_error": "On insulators it came within a fifth of the measured ordering temperature for 10 of 16 in our first test, but within a quarter for only 3 of 11 in a second, where it gave 0.5 to 5 times the measured one."}, "notes": ["These values belong to the calculated collinear order, which may well not be the real one, and another order would have others.", "The spins are turned slightly, with all the electrons free to relax, and the energy is mapped on E = −Σ J e·e over pairs of unit vectors, so a positive J favours parallel spins.", "The response is on a k-mesh of 60 points, with 252 empty bands and a smearing of 0.05 eV.", "The model leaves out anisotropy, which can hold a collinear order against a small gain.", "The Curie–Weiss temperature is much rougher than an ordering temperature, and can have the wrong sign where couplings compete.", "A coupling's neighbours are the number of such pairs that an atom of its first site has, on average.", "With the same couplings, quantum spins S would have mean-field and Curie–Weiss temperatures (S + 1)/S times as large as these classical ones.", "For Cr, Mn, Fe and Ni, r²SCAN's couplings are about 1.1 to 1.7 times too strong (judging by Alaei et al., arXiv:2504.15764). Classical spins order too low, which partly hides that in the temperature.", "The remaining notes are on the crystal's structure and ground state.", "Without a U, the gap in r²SCAN+rVV10 of a compound with moments on an open d shell can be several times too narrow.", "r²SCAN+rVV10 can choose the wrong magnetic order, or give one to a crystal that really has none."], "caution": "Some of these results are doubtful; see the notes after them.", "structure": {"cell": {"a": 3.356, "c": 12.739}, "sites": [["Mn", "1a", 0, 0, 0], ["Mo", "1d", "1/3", "2/3", 0.5], ["Se", "2g", 0, 0, 0.3712], ["Se", "2h", "1/3", "2/3", 0.1184]], "relaxed_in": "r²SCAN+rVV10", "starting_structure": "a calculated one from the Open Quantum Materials Database"}, "values": {"neel_temperature_K": null, "mean_field_temperature_K": null, "curie_weiss_temperature_K": -1060, "model_keeps_the_order": false, "magnon_bandwidth_meV": null, "mean_spins_with_what_they_induce_μB": {"Mn": 2.63}, "chief_couplings": [{"pair": "Mn–Mn", "distance_Å": 3.36, "neighbours": 2, "spins": "opposed", "J_meV": -49.9}, {"pair": "Mn–Mn", "distance_Å": 3.36, "neighbours": 4, "spins": "half opposed", "J_meV": -33.8}, {"pair": "Mn–Mn", "distance_Å": 5.81, "neighbours": 4, "spins": "half opposed", "J_meV": -3.2}, {"pair": "Mn–Mn", "distance_Å": 5.81, "neighbours": 2, "spins": "parallel", "J_meV": 2.8}, {"pair": "Mn–Mn", "distance_Å": 6.71, "neighbours": 2, "spins": "parallel", "J_meV": -6.4}, {"pair": "Mn–Mn", "distance_Å": 6.71, "neighbours": 4, "spins": "opposed", "J_meV": -4.1}]}, "ground_state": {"method": "r²SCAN+rVV10", "program": "dft", "energy_above_hull_meV_per_atom": 75, "magnetic_order": "antiferromagnetic"}, "notes_on_the_results": {"notes": ["In this calculation it is an insulator, with a gap of 0.43 eV. That is judged on a k-mesh, between whose points so narrow a gap may close.", "All of one atom's couplings add up to: Mn +125 meV. In such a sum each counts as positive where it favours this order. The model fades them out between 7 and 14 Å, and each sum is of the faded ones, though the chief couplings are given whole. Pairs that the crystal's symmetry relates have different couplings in this order, which no Heisenberg model on a rigid lattice would give. One cause may be that the order strains the cell, so that the pairs' lengths differ from those listed by up to 0.07 Å. The couplings are therefore averaged, and then add up to: Mn +87.0 meV. In the model, parallel spins lie 180 meV per spin above this order, with the structure held.", "Cooled in UppASD, the model ends in a spiral or canted state, 17 meV per spin below this order. That gain is 28.0% of the cooled state's energy. In that state the Mn–Mn pairs at 3.36 Å that are parallel in this order have a mean cosine of −0.50, and the Mn–Mn pairs at 3.36 Å that are opposed in this order have a mean cosine of −0.50. That is for the averaged couplings. With those that were calculated, a small turn lowers this order's energy.", "In a classical Monte Carlo (UppASD) the cooled state orders at 151 K, against 468 K in mean field. Since that state isn't the collinear order that was calculated, neither of its temperatures is given as a value. Couplings from small turns may not hold so far from the calculated order, so they suggest only that turning some spins would lower it. In one direction its order has next to no stiffness, since its layers or chains are hardly coupled or since couplings cancel, and a lone layer or chain of such spins never quite orders. So the Monte Carlo's figure is only an estimate: the temperature at which the order spreads across the finite sample that was simulated, or across one of its layers. Whether and where the real crystal orders would depend on its anisotropy and on quantum fluctuations, which are left out.", "The remaining notes are on the crystal's structure and ground state.", "A non-collinear magnetic order, of which none was calculated, is likely to be lower.", "In its magnetic order, a distortion strains the crystal by up to 0.2% and shifts atoms by up to 0.04 Å, which is averaged out in the structure that is given."]}, "run_times": {"this_property": ["r²SCAN single point (24 atoms, 32 k-points, spin-polarised, light settings): 41 s on 4 vCPUs (AMD EPYC).", "r²SCAN single point with exchange couplings (24 atoms, 60 k-points, spin-polarised): 15 min on 16 vCPUs (AMD EPYC).", "UppASD, classical Heisenberg Monte Carlo temperature scan with the model's ground state (4 spins and 156 couplings per cell, supercells of some thousands of spins): 95 s on 16 vCPUs (AMD EPYC).", "Together these used 4.4 vCPU-hours."]}}